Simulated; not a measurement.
{"formula": "Li2UBr6", "space_group": "C2/m", "property": "effective masses", "method": {"name": "r²SCAN+U without spin–orbit coupling or phonons, as the bare bands' conductivity masses, averaged over each edge's carriers at 300 K", "program": "The DFT code and BoltzTraP2 26.3.1"}, "notes": ["A carrier's mass is the harmonic mean over directions.", "The distance to the next band is the least at one k-point, among the states within 0.1 eV of the edge.", "A density-of-states mass is that of one band with both spins which would hold as many carriers.", "The moments are held in their order, which a real crystal may have lost at 300 K. Another order, even of nearly the same energy, can halve or double a heavy mass.", "These masses can depend strongly on the U, and with the same U two codes differed by a quarter in one of our tests. Real carriers in such a crystal may hop as small polarons, which are left out.", "In reality an actinide's 5f bands are much changed by spin–orbit coupling and by correlation, which are left out, so the figures for any edge that is made of them are only a rough guide.", "Coordinates of k are in the reciprocal axes of the conventional cell.", "The remaining notes are on the crystal's structure and ground state.", "The ground state's moments on uranium are the spins alone, without the orbital moments that spin–orbit coupling brings. The real moments on uranium, and their order, may be quite different, or they may vanish.", "In our tests on UO₂, CeO₂ and CeF₃, the gap in r²SCAN+U was about 1 to 3 eV too narrow (against the measured gaps in Chen and Kaltsoyannis, J. Phys. Chem. C 126, 11426, 2022; Lukens et al., Chemical Science, 2023; and Itoh et al., Journal of Luminescence, 2009).", "With spin–orbit coupling a gap in r²SCAN+U is usually too narrow, so it needn't be nearer the real one than the gap without.", "r²SCAN+U can choose the wrong magnetic order, or give one to a crystal that really has none."], "caution": "Some of these results are doubtful; see the notes after them.", "structure": {"cell": {"a": 7.007, "b": 11.881, "c": 6.995, "beta": 110.96}, "sites": [["Li", "4g", 0, 0.1566, 0], ["U", "2c", 0, 0, 0.5], ["Br", "4i", 0.24, 0, 0.2535], ["Br", "8j", 0.2315, 0.1655, 0.7641]], "relaxed_in": "r²SCAN+U (U = 1 eV on uranium)", "starting_structure": "a calculated one from the Open Quantum Materials Database"}, "values": {"electron_mass_mₑ": 12, "electron_masses_by_direction_mₑ": {"at 4° from [101]": 8.3, "along b": 11, "at 4° from [10−1]": 27}, "electron_density_of_states_mass_mₑ": 8.1, "effective_density_of_conduction_states_at_300_K_per_cm3": 5.8e+20, "conduction_bottom_at": "zone-boundary point k = (0, 1, 0)", "distance_to_the_next_conduction_band_of_its_spin_eV": 0.0, "distance_to_the_conduction_bottom_of_the_other_spin_eV": 1.01, "hole_mass_mₑ": 5.9, "hole_masses_by_direction_mₑ": {"along b": 3.9, "at 9° from [101]": 5.6, "at 9° from [10−1]": 15}, "hole_density_of_states_mass_mₑ": 5.1, "effective_density_of_valence_states_at_300_K_per_cm3": 2.9e+20, "valence_top_at": "near k = (0.19, 1, 0.26)", "distance_to_the_next_valence_band_of_its_spin_eV": 0.03, "distance_to_the_valence_top_of_the_other_spin_eV": 0.54}, "ground_state": {"method": "r²SCAN+U", "program": "dft", "energy_above_hull_meV_per_atom": 22, "magnetic_order": "ferromagnetic", "kind_of_order_is_decided_in_this_method": false}, "notes_on_the_results": {"notes": ["HSE06 puts the conduction bottom at Γ, so the electrons' masses may differ from these.", "HSE06 puts the valence top at zone-boundary point k = (0, 1, 0.5), so the holes' masses may differ from these.", "The gap of these bands, 1.67 eV, is well under HSE06's, 2.95, so their edges may be other states than the real ones, or have other shapes.", "The remaining notes are on the crystal's structure and ground state.", "The crystal lies 22 meV per atom above another structure of this formula, one from the Materials Project in space group P-31c.", "The magnetic order is undecided, since the lowest states are too close to rank with confidence.", "The gap depends on the order: in r²SCAN+U and on the same k-points, another state, with opposed spins and no net moment, has a gap that is 0.14 eV wider."], "on_the_method": {"known_error": "We have no test on magnets or on bands as narrow as its electrons' and holes', whose masses depend strongly on the functional and the U, and whose real carriers often hop as small polarons."}}, "run_times": {"this_property": ["r²SCAN+U single point with band energies, 6 runs (9 atoms, 160 k-points, spin-polarised): from 27 s (bands at 1 k-point) to 55 s (bands at 297 k-points) on 16 vCPUs (AMD EPYC), summing to 4.3 min.", "BoltzTraP2, band interpolation and Boltzmann transport (9 atoms, 4 bands, 378 irreducible k-points): 6 s on 4 vCPUs (AMD EPYC).", "Together these used 69 vCPU-minutes."]}}